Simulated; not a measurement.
{"formula": "MgCu3Au4", "space_group": "Pmma", "property": "Mössbauer parameters", "of": {"nucleus": "197Au"}, "method": {"name": "r²SCAN", "program": "dft", "known_error": "Those of linear gold(I) were 11 to 38% too small, and those of square-planar gold(III) up to 1.9 mm/s off, most of all where the measured one is near zero."}, "notes": ["Spin–orbit coupling is left out, which can move the gradients at and beside Au. In our tests it moved some heavy elements' by next to nothing, and Bi's in Bi₂Se₃ by over half.", "Where the asymmetry is near 1, the signs and Vzz's axis say little."], "caution": "Some of these results are doubtful; see the notes after them.", "structure": {"cell": {"a": 9.033, "b": 5.775, "c": 4.645}, "sites": [["Mg", "2a", 0, 0, 0], ["Cu", "2b", 0, 0.5, 0], ["Cu", "2e", 0.25, 0, 0.3968], ["Cu", "2f", 0.25, 0.5, 0.3821], ["Au", "4h", 0, 0.2549, 0.5], ["Au", "4k", 0.25, 0.2551, 0.8938]], "relaxed_in": "r²SCAN", "starting_structure": "a calculated one from the Alexandria database"}, "values": {"sites": {"Au1": {"isomer_shift_mm_per_s": null, "quadrupole_splitting_mm_per_s": 1.13, "Vzz_1e21_V_per_m2": 10.6, "asymmetry": 0.07, "Vzz_axis": "at 37° to its shortest bond (to Cu)"}, "Au2": {"isomer_shift_mm_per_s": null, "quadrupole_splitting_mm_per_s": 0.56, "Vzz_1e21_V_per_m2": 4.77, "asymmetry": 0.84, "Vzz_axis": "along a"}}}, "ground_state": {"method": "r²SCAN", "program": "dft", "energy_above_hull_meV_per_atom": 32, "magnetic_order": "none"}, "notes_on_the_results": {"notes": ["The parameters are for atoms at rest. Velocities are for the γ ray of 77.3 keV. The splitting has the sign of eQVzz, for the ground level's tabulated quadrupole moment Q of +547 mb (Stone, IAEA, INDC(NDS)-0833, 2021). A site's number counts its element's sites in the structure's order.", "At Au1 the isomer shift comes out as +2.21 mm/s.", "At Au1, a coarser mesh of k-points changes the quadrupole splitting by 0.11 mm/s.", "At Au2 the isomer shift comes out as +2.11 mm/s.", "At Au2, a coarser mesh of k-points changes the quadrupole splitting by 0.06 mm/s.", "By Löwdin's projections in the DFT code, Au1's d orbitals hold 9.78 electrons, and dxy + dx²−y² − (dxz + dyz)/2 − dz² is −0.01, with z along the axis of Vzz; Au2's d orbitals hold 9.78 electrons, and dxy + dx²−y² − (dxz + dyz)/2 − dz² is 0.00, with z along the axis of Vzz. These counts move charge from anions to cations, so they compare only between sites with like neighbours, and to about 0.03 electron. A positive imbalance makes Vzz more positive, but uneven p orbitals, which aren't counted, often outweigh it.", "The isomer shift is against a source in Pt, from the density at the nucleus by a straight line that is fitted to the measured shifts of 12 sites. It misses those by nearly a fifth of their range, so the shift isn't given as a value."]}, "run_times": {"this_property": ["r²SCAN single point with electric field gradients (16 atoms, 792 k-points): 56 s on 4 vCPUs (AMD EPYC).", "r²SCAN single point with electric field gradients on a coarser k-mesh as a check (16 atoms, 378 k-points): 43 s on 4 vCPUs (Intel Xeon).", "r²SCAN single point (16 atoms, 378 k-points): 41 s on 16 vCPUs (Intel Xeon).", "Together these used 18 vCPU-minutes."]}}